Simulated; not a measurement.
{"formula": "NaAgZnF4", "space_group": "Imma", "property": "point defect", "of": {"defect": "interstitial F"}, "method": {"name": "r²SCAN supercell at one k-point, searched from several starting structures in PBEsol, corrected for its size, and set against HSE06's band edges", "program": "VASP 6.6.1, with our DFT code for the band edges and the permittivity, and pydefect 0.10.1 for the correction", "known_error": "This sort of defect wasn't checked systematically, but donors' levels deeper than 0.1 eV were 0.4 eV from measured ones on average, and anion vacancies' 0.6 eV, and localised holes were up to 0.8 eV too deep; formation energies were 0.5 eV off for Schottky and Frenkel pairs, nearly all in halides, and a like calculation of neutral oxygen vacancies was 0.8 eV off."}, "notes": ["Charges from +1 to −1 were calculated, in a supercell of 84 atoms whose images lie 11.3 Å apart. There, at one mean-value k-point, away from Γ, VASP relaxed nine defect structures with PBEsol, and then, with r²SCAN, the best at each charge that the defect held. A relaxation stops, often at its first step in the second functional, once it is predicted to gain under 4 meV more in the first or 8 meV in the second, and that gain is counted. One that runs out of steps may have up to 50 meV left. The size correction (after Kumagai and Oba) uses a static permittivity of 5.4 to 6.9 by axis.", "Only its likeliest places were calculated, so a lower one may have been missed. Only the nearest neighbours are listed, so longer bonds may be left out. HSE06 often makes so wide a gap too narrow, by a few tenths of an eV or, in the widest, by over 2 eV, so levels may lie further from one edge or both than is given, and one just inside the true gap may be missed. The edges' error also passes into the formation energies of charged states, and of those with a shallow or localised carrier.", "The remaining notes are on the crystal's structure and ground state.", "r²SCAN puts Cu's and Ag's filled d levels too high, so such a compound's gap is typically 1 to 2 eV too narrow, and can close."], "caution": "Some of these results are doubtful; see the notes after them.", "values": {"host_band_gap_eV": 3.78, "stable_charges": null, "transition_levels": [{"charges": "0/-1", "above_valence_band_eV": 2.62, "below_conduction_band_eV": 1.16, "kind": "hole localised at the defect"}], "formation_energy_with_fermi_level_at_valence_band_top_eV": {"0": -0.4, "-1": 2.22}, "formation_energy_with_fermi_level_in_mid_gap_eV": -0.4, "growth_for_these_energies": {"favours_the_defect": "most", "chemical_potentials_from_elements_at_0_K_eV": {"F": -1.73}, "in_equilibrium_with": ["the phases into which the crystal would decompose, in its place", "solid AgF from our own calculations", "solid Ag₃F₄ (structure by analogy)"]}, "opposite_growth": {"chemical_potentials_from_elements_at_0_K_eV": {"F": -2.01}, "in_equilibrium_with": ["the phases into which the crystal would decompose, in its place", "solid AgF from our own calculations", "solid Ag₅F₄ from our own calculations"], "adds_to_formation_energy_eV": 0.28}, "unpaired_electrons": {"0": 1, "-1": 0}, "capture_of_a_carrier": {"charge_before": 0, "captures": "electron", "zero_phonon_line_eV": 1.16, "relaxation_energy_eV": 0.99, "mean_phonon_energy_meV": 46, "huang_rhys_factor": 21.4, "classical_barrier_to_nonradiative_capture_eV": 0.01, "emission_peak_if_radiative_eV": null, "emission_width_at_300_K_eV": null}}, "structure": {"cell": {"a": 6.292, "b": 6.698, "c": 9.392}, "sites": [["Na", "4a", 0, 0, 0], ["Ag", "4e", 0, 0.25, 0.6296], ["Zn", "4c", 0.25, 0.25, 0.25], ["F", "8h", 0, 0.0468, 0.244], ["F", "8i", 0.2338, 0.25, 0.0404]], "relaxed_in": "r²SCAN", "starting_structure": "a calculated one from the Alexandria database"}, "ground_state": {"method": "r²SCAN", "program": "our DFT code", "energy_above_hull_meV_per_atom": 48, "magnetic_order": "none"}, "notes_on_the_results": {"notes": ["Its formation energy is below zero at every Fermi level, so either the crystal takes up this defect in bulk, or a competing phase that would limit it isn't listed.", "Aligned by the mean electrostatic potential, HSE06's valence-band top lies 1.05 eV below r²SCAN's, and its conduction-band bottom 0.55 eV above r²SCAN's, whose gap is 2.18 eV with the supercell's settings. Unless it is said below, a deep level stays put while those edges move, so its depth changes by that edge's shift.", "At the level (0/−1) the hole is localised on a single Ag (one with 5 F neighbours). Its energy is taken from the orbital that it empties, in the distorted cell with that orbital filled, since r²SCAN would spread it out, and moves with the valence-band top from r²SCAN to HSE06. It isn't known whether the defect can turn positive, since no starting structure put a second hole into the first one's distortion.", "At a charge of −1, it has 2 Ag at 2.18 to 2.28 Å, 2 Na at 2.26 Å and 3 F at 2.49 to 2.62 Å. At a charge of 0 the defect has the localised hole. 73% of its orbital is on one Ag, with 10% on one F nearby. The Ag's 5 bonds to F, of 2.15 to 2.48 Å, change by between −0.25 and +0.03 Å. The Ag moves 0.20 Å relative to those neighbours.", "These energies put the crystal 48 meV per atom above its competing phases of other formulas, so it is taken as level with them, which narrows the chemical potentials' range or fixes them. From its element at 0 K, whatever else that would form, it costs 1.73 eV less.", "At a charge of 0 the defect can capture an electron from the conduction-band bottom, which frees 1.16 eV. The atoms then move, by 5.3 amu^½ Å in mass-weighted distance, and give 0.99 eV to phonons, so the emission peaks at 0.17 eV. Of that relaxation, 0.41 eV is the correction for the cell's size, mostly for the ions' polarisation beyond it. The motion and its forces are only those within the cell. By the forces that set off that motion, the phonons' mean energy is 46 meV, and so the Huang–Rhys factor is 21. That makes the band 0.50 eV wide at half its height in the cold, and 0.60 eV at 300 K. The two states' parabolas cross 0.01 eV up, which is the classical barrier to capture without light. Any error in HSE06's gap passes into these energies. Stiff modes rule the phonons' mean energy, so the Huang–Rhys factor is a lower bound. By these energies so much of what the capture frees goes to phonons that it would hardly give light, so its peak and width are only for information. In our tests in GaN, this method's emission peaks were 0.15 to 0.9 eV too low.", "At a charge of +1, r²SCAN's own state would be stable. It is left out, since this method can't put a further hole's energy on the same footing as the trapped first one's, so the defect may well turn positive.", "These further numbers aren't settled. A state at a charge of +1 isn't counted, since this method can't put a further, loosely held hole on the same footing as the trapped first one. If it is counted, then by r²SCAN's own states, at +1, 0 and −1, without the trapped one, (+1/0) lies 0.74 eV above the valence-band top.", "A separate search, for the crystal's doping limits, found this defect lower, with a formation energy at the valence-band top of −0.62 eV at a charge of +1. So which charges are stable isn't settled, nor is any level or energy that this undercuts. By this method a hole also traps itself in the perfect crystal, by 1.15 eV, so no more than the rest of its depth binds it to the defect.", "These numbers aren't settled, and are only for information. The charges that came out stable are 0 and −1.", "F₂ is taken as no richer than at 1000 K and 1 bar, and all else is at 0 K. With the Fermi level less than 1.56 eV below the conduction-band bottom its energy is below zero, so it would form until it had pushed the Fermi level back."]}, "run_times": {"this_property": ["Our DFT code, r²SCAN single point (14 atoms, 48 k-points): 10 s on 4 vCPUs (Intel Xeon).", "Our DFT code, HSE06 single point with band energies (14 atoms, 48 k-points, bands at 1 k-point): 52 s on 16 vCPUs (Intel Xeon).", "Our DFT code, r²SCAN single point with band energies (14 atoms, 5×5×5 k-mesh, bands at 4 k-points): 16 s on 4 vCPUs (Intel Xeon).", "Our DFT code, r²SCAN DFPT Γ-point phonons, permittivity and Born charges with their ground state (14 atoms, 72 k-points, further k-points of its own for the field's response): 79 s on 16 vCPUs (Intel Xeon).", "pydefect, finite-size charge corrections, 18 runs: 1 to 3 s each on 4 vCPUs (AMD EPYC), summing to 32 s.", "Its runs, timed or not, include those on the perfect crystal, and any on an element, but not those behind its hull of competing phases."]}}